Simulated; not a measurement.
{"formula": "ZrCoNi2", "space_group": "P4/mmm", "property": "plasma frequency and Fermi velocity", "method": {"name": "r²SCAN", "program": "The DFT code and BoltzTraP2 26.3.1", "known_error": "In our tests on 28 metals, its plasma frequencies missed the measured ones by 13% in the median and were mostly too high, most of all in the magnets Fe and FeSn, at 1.7 and 2.6 times the measured."}, "notes": ["BoltzTraP2 interpolated the bands from 360 irreducible k-points. The sums over the Fermi surface are at 300 K, without spin–orbit coupling. The plasma frequency is Drude's, unscreened. All electrons are taken to have one mean free path λ, which isn't calculated. Correlations that make electrons heavier are left out.", "These are the figures of the magnetic order that is given, and can change much with that order.", "The remaining notes are on the crystal's structure and ground state.", "r²SCAN puts the magnetic metals Cr, Fe and Co too low in energy beside many of their compounds, so one that has been made can seem unstable, most of all where that element is among its competing phases.", "r²SCAN can give a metal moments that are too large, or that the real one lacks, and can choose the wrong order."], "values": {"plasma_frequency_eV": 3.62, "rms_fermi_velocity_1e5_m_per_s": 3.32, "resistivity_times_mean_free_path_1e-16_ohm_m2": 18.0, "lowest_plasma_frequency_eV": 3.49, "highest_plasma_frequency_eV": 3.86, "resistivity_times_mean_free_path_along_best_axis_1e-16_ohm_m2": 13.2, "resistivity_times_mean_free_path_along_worst_axis_1e-16_ohm_m2": 22.0, "spin_polarisation_of_current_percent": -11}, "structure": {"cell": {"a": 3.677, "c": 3.787}, "sites": [["Zr", "1a", 0, 0, 0], ["Co", "1c", 0.5, 0.5, 0], ["Ni", "2e", 0, 0.5, 0.5]], "relaxed_in": "r²SCAN", "starting_structure": "a calculated one from the Alexandria database"}, "ground_state": {"method": "r²SCAN", "program": "dft", "energy_above_hull_meV_per_atom": 103, "magnetic_order": "ferromagnetic"}, "notes_on_the_results": {"notes": ["The plasma frequency is 3.49 eV in the ab plane and 3.86 along c, with a root mean square of 3.62.", "The resistivity times λ is 22.0 × 10⁻¹⁶ Ω m² in the ab plane and 13.2 along c, with a harmonic mean of 18.0.", "The mean plasma frequency is 2.41 eV for the majority spin and 2.70 eV for the minority spin, which add in squares. In these sums the two spins have 0.04 and 0.55 states per eV and atom, with root-mean-square velocities of 8.90 and 2.55 × 10⁵ m/s. With one relaxation time, the current's spin polarisation is 11%, in favour of the minority spin."]}, "run_times": {"this_property": ["r²SCAN single point with band energies (4 atoms, 3,888 k-points, bands at 144 k-points, spin-polarised): 45 s on 4 vCPUs (Intel Xeon).", "r²SCAN single point with band energies, 2 runs (4 atoms, 3,888 k-points, spin-polarised): 13 s (bands at 360 k-points) and 21 s (bands at 320 k-points) on 16 vCPUs (Intel Xeon).", "BoltzTraP2, band interpolation and Boltzmann transport, 2 runs (4 atoms, 6 bands): 12 s (144 irreducible k-points) and 13 s (360 irreducible k-points) on 4 vCPUs (AMD EPYC).", "Together these used 14 vCPU-minutes."]}}